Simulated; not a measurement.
{"formula": "Tl4TeS", "space_group": "C2/c", "property": "electric field gradients and quadrupole couplings", "method": {"name": "r²SCAN+rVV10", "program": "dft", "known_error": "In our tests on 74 crystals, 83 quadrupole couplings of various elements lay typically 10% from the measured ones, and within 25% four times in five, though small ones can be far off."}, "notes": ["The gradients are for atoms at rest. Vzz is the tensor's principal value of largest size. A coupling is the size of eQVzz/h, for the isotope's tabulated quadrupole moment Q (Stone, IAEA, INDC(NDS)-0833, 2021). A site's number counts its element's sites in the structure's order.", "Spin–orbit coupling is left out, which can move the gradients at and beside Tl and Te. In our tests it moved some heavy elements' by next to nothing, and Bi's in Bi₂Se₃ by over half.", "We haven't compared a gradient at Tl1 and Tl2 with measurement, so the known error doesn't cover it.", "The remaining notes are on the crystal's structure and ground state.", "Without spin–orbit coupling, a narrow gap in r²SCAN+rVV10 of a compound of Sb, Te, Hg or Tl can be too wide as well as too narrow.", "With spin–orbit coupling a gap in r²SCAN+rVV10 is usually too narrow, so it needn't be nearer the real one than the gap without."], "caution": "Some of these results are doubtful; see the notes after them.", "values": {"sites": {"Tl1": {"Vzz_1e21_V_per_m2": -12.4, "asymmetry": 0.74}, "Tl2": {"Vzz_1e21_V_per_m2": 5.5, "asymmetry": 0.92}, "Te": {"Vzz_1e21_V_per_m2": -13.6, "asymmetry": 0.27}, "S": {"Vzz_1e21_V_per_m2": -0.62, "asymmetry": 0.57, "Vzz_axis": "at 46° to its shortest bond (to Tl)", "isotope": "33S", "quadrupole_coupling_size_MHz": 1.04, "highest_NQR_line_MHz": 0.546}}}, "structure": {"cell": {"a": 9.191, "b": 13.616, "c": 7.022, "beta": 121.9}, "sites": [["Tl", "8f", 0.1144, 0.1824, 0.1085], ["Tl", "8f", 0.2208, 0.424, 0.3366], ["Te", "4e", 0, 0.6275, 0.25], ["S", "4e", 0, 0.9587, 0.25]], "relaxed_in": "r²SCAN+rVV10", "starting_structure": "a calculated one from the Alexandria database"}, "ground_state": {"method": "r²SCAN+rVV10", "program": "dft", "energy_above_hull_meV_per_atom": 32, "magnetic_order": "none"}, "notes_on_the_results": {"notes": ["By Löwdin's projections, S's p orbital along the axis of Vzz holds 1.52 electrons, and the two across it 1.53 each on average. These counts move charge from anions to cations, so they compare only between sites with like neighbours, and to about 0.03 electron. In our tests an imbalance of under 0.2 electron followed the gradient poorly.", "Where the asymmetry is near 1, Vzz's sign and axis say little."]}, "run_times": {"this_property": ["r²SCAN+rVV10 single point with electric field gradients (12 atoms, 105 k-points): 19 s on 16 vCPUs (Intel Xeon).", "r²SCAN+rVV10 single point (12 atoms, 105 k-points): 21 s on 16 vCPUs (Intel Xeon).", "Together these used 11 vCPU-minutes."]}}